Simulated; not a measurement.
{"formula": "LaGaAl2", "space_group": "Cmcm", "property": "plasma frequency and Fermi velocity", "method": {"name": "r²SCAN", "program": "The DFT code and BoltzTraP2 26.3.1", "known_error": "In our tests on 28 metals, its plasma frequencies missed the measured ones by 13% in the median and were mostly too high, most of all in the magnets Fe and FeSn, at 1.7 and 2.6 times the measured."}, "notes": ["BoltzTraP2 interpolated the bands from 1370 irreducible k-points. The sums over the Fermi surface are at 300 K, without spin–orbit coupling. The plasma frequency is Drude's, unscreened. All electrons are taken to have one mean free path λ, which isn't calculated. Correlations that make electrons heavier are left out."], "structure": {"cell": {"a": 6.685, "b": 11.667, "c": 4.537}, "sites": [["La", "4c", 0, 0.1684, 0.25], ["Ga", "4c", 0, 0.6386, 0.25], ["Al", "8g", 0.2038, 0.4346, 0.25]], "relaxed_in": "r²SCAN", "starting_structure": "a calculated one from the Open Quantum Materials Database"}, "values": {"plasma_frequency_eV": 3.55, "rms_fermi_velocity_1e5_m_per_s": 5.95, "resistivity_times_mean_free_path_1e-16_ohm_m2": 25.0, "lowest_plasma_frequency_eV": 2.74, "highest_plasma_frequency_eV": 4.72, "resistivity_times_mean_free_path_along_best_axis_1e-16_ohm_m2": 14.8, "resistivity_times_mean_free_path_along_worst_axis_1e-16_ohm_m2": 38.2}, "ground_state": {"method": "r²SCAN", "program": "dft", "energy_above_hull_meV_per_atom": 31, "magnetic_order": "none"}, "notes_on_the_results": {"notes": ["The plasma frequency is 4.72 eV along c, 2.81 along a and 2.74 along b, with a root mean square of 3.55. On their own k-mesh, these sums have 0.30 states per eV and atom at the Fermi level.", "The resistivity times λ is 14.8 × 10⁻¹⁶ Ω m² along c, 38.1 along a and 38.2 along b, with a harmonic mean of 25.0."]}, "run_times": {"this_property": ["r²SCAN single point with band energies (8 atoms, 240 k-points, bands at 80 k-points): 11 s on 4 vCPUs (AMD EPYC).", "r²SCAN single point with band energies, 6 runs (8 atoms, 240 k-points): from 5 s (bands at 207 k-points) to 28 s (bands at 1,370 k-points) on 16 vCPUs, summing to 86 s.", "BoltzTraP2, band interpolation and Boltzmann transport, 4 runs (8 atoms): from 4 s (3 bands, 80 irreducible k-points) to 11 s (4 bands, 1,370 irreducible k-points) on 4 vCPUs (AMD EPYC), summing to 27 s.", "Together these used 25 vCPU-minutes."]}}